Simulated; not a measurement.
{"formula": "SrCo2Al9", "space_group": "P6/mmm", "property": "phonon-limited electrical resistivity", "method": {"name": "Harmonic phonons and their coupling to the electrons by linear response in r²SCAN, without spin–orbit coupling, and then the Boltzmann equation, whose result our own script scales to the converged plasma energy", "program": "dft", "known_error": "In our tests it gave 0.35 to 1.6 times the measured resistivities of 37 compounds, and typically 0.85 times."}, "notes": ["The mesh of phonons stands for a supercell 12 Å wide. The electrons' smearing of 0.4 eV, with which the phonons were calculated, can hide a weak charge-density wave. For the sums over the Fermi surface, the phonons and their coupling were interpolated onto a much denser mesh.", "The resistivity that is given without an axis is the inverse of the conductivity's mean over directions, the mean free path is a mean too, and the plasma energy a root mean square.", "In our tests on 20 superconductors, λ in r²SCAN was typically 1.5 times the value inferred from experiment."], "caution": "Some of these results are doubtful; see the notes after them.", "structure": {"cell": {"a": 7.85, "c": 3.899}, "sites": [["Sr", "1a", 0, 0, 0], ["Co", "2c", "1/3", "2/3", 0], ["Al", "3f", 0.5, 0, 0], ["Al", "6m", 0.2152, 0.4304, 0.5]], "relaxed_in": "r²SCAN", "starting_structure": "a calculated one from the Materials Project"}, "values": {"resistivity_300K_microohm_cm": 12, "resistivity_by_axis_300K_microohm_cm": {"a": 16, "c": 8.1}, "resistivity_rise_300K_percent_per_K": 0.4, "resistivity_77K_microohm_cm": 1.3, "resistivity_of_8nm_wire_along_best_of_three_axes_300K_microohm_cm": 24, "current_weighted_mean_free_path_300K_nm": 28, "drude_lifetime_300K_fs": 36, "electronic_thermal_conductivity_by_wiedemann_franz_300K_W_per_m_K": 60, "plasma_energy_eV": 3.3, "plasma_energy_by_axis_eV": {"a": 2.9, "c": 4.0}, "root_mean_square_fermi_speed_1e6_m_per_s": 0.75, "states_of_both_spins_at_fermi_level_per_eV_per_atom": 0.13, "electron_phonon_coupling_lambda": 0.12, "transport_electron_phonon_coupling": 0.13, "phonon_energy_below_which_half_of_the_transport_coupling_lies_meV": 28, "phonon_energy_below_which_half_of_the_resistivity_at_77K_lies_meV": 14}, "ground_state": {"method": "r²SCAN", "program": "dft", "energy_above_hull_meV_per_atom": 0, "magnetic_order": "none"}, "notes_on_the_results": {"notes": ["In μΩ cm, the resistivity is 1207 times the transport coupling, λ_tr, over the square of the plasma energy in eV, times 0.90 for how fully 300 K excites the phonons, and times 0.98 for the rest: the current favours the states that scatter least, and the bands change within kT of the Fermi level. The rise with temperature and the value at 77 K are by Ziman's formula, which at 77 K lay 10 to 80% above the full Boltzmann equation in our tests.", "The wire is a square one along c, the best of three directions at right angles, whose walls scatter every electron diffusely. Wires in other directions may differ: in our two tests on cubic metals, they gave up to 7% more in NiAl, and about twice as much in ReO₃.", "The mean free path isn't scaled to the converged plasma energy, and its convergence with the mesh for the Fermi surface wasn't checked. With an eighth of the points on the mesh for the Fermi surface, the resistivity comes out 1% lower, and the wire's differs by under 1%. The full mesh's density of states is within 3% of the converged one. The phonons' own mesh wasn't refined. At q = (0, 0, 0.5) and q = (0.5, 0, 0.5) in the reciprocal axes of the cell that is given, where a distortion would double the primitive cell, the phonons are merely interpolated, so an instability there could be missed."]}, "run_times": {"this_property": ["r²SCAN single point, 2 runs (12 atoms): 8 s (54 k-points) and 21 s (637 k-points) on 4 vCPUs (Intel Xeon).", "r²SCAN relaxation (12 atoms, 250 k-points, 2 steps): 4 s on 16 vCPUs (AMD EPYC).", "r²SCAN DFPT electron–phonon coupling with its ground state, Boltzmann resistivity and Eliashberg equations (12 atoms, 324 k-points, 12-point q-mesh, 6,144-point fine k- and q-mesh): 16 min on 60 vCPUs (Intel Xeon).", "Together these used 16 vCPU-hours."]}}